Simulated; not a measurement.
{"formula": "Ag2TeS", "space_group": "C2", "property": "electric field gradients and quadrupole couplings", "method": {"name": "r²SCAN", "program": "dft", "known_error": "In our tests on 74 crystals, 83 quadrupole couplings of various elements lay typically 10% from the measured ones, and within 25% four times in five, though small ones can be far off."}, "notes": ["The gradients are for atoms at rest. Vzz is the tensor's principal value of largest size. A coupling is the size of eQVzz/h, for the isotope's tabulated quadrupole moment Q (Stone, IAEA, INDC(NDS)-0833, 2021).", "Spin–orbit coupling is left out, which can move the gradients at and beside Te. In our tests it moved some heavy elements' by next to nothing, and Bi's in Bi₂Se₃ by over half."], "caution": "Some of these results are doubtful; see the notes after them.", "values": {"sites": {"Ag": {"Vzz_1e21_V_per_m2": -8.91, "asymmetry": 0.98}, "Te": {"Vzz_1e21_V_per_m2": 22.0, "asymmetry": 0.16}, "S": {"Vzz_1e21_V_per_m2": 4.08, "asymmetry": 0.57, "Vzz_axis": "at 77° to its shortest bond (to Ag)", "isotope": "33S", "quadrupole_coupling_size_MHz": 6.85, "highest_NQR_line_MHz": 3.61}}}, "structure": {"cell": {"a": 6.482, "b": 4.498, "c": 6.68, "beta": 106.65}, "sites": [["Ag", "4c", 0.2472, 0, 0.2754], ["Te", "2a", 0, 0.3921, 0], ["S", "2b", 0, 0.1455, 0.5]], "relaxed_in": "r²SCAN", "starting_structure": "a calculated one from the Alexandria database"}, "ground_state": {"method": "r²SCAN", "program": "dft", "energy_above_hull_meV_per_atom": 58, "magnetic_order": "none"}, "notes_on_the_results": {"notes": ["By Löwdin's projections, S's p orbital along the axis of Vzz holds 1.54 electrons, and the two across it 1.64 each on average. These counts move charge from anions to cations, so they compare only between sites with like neighbours, and to about 0.03 electron. In our tests an imbalance of under 0.2 electron followed the gradient poorly.", "At Ag and Te, a coarser mesh of k-points may change the gradient by up to a quarter, or by 0.04 × 10²¹ V/m² where it is small.", "Where the asymmetry is near 1, Vzz's sign and axis say little."]}, "run_times": {"this_property": ["r²SCAN single point with electric field gradients, 2 runs (4 atoms): 33 s (4,410 k-points) and 68 s (10,976 k-points) on 16 vCPUs (Intel Xeon).", "r²SCAN single point (4 atoms, 2,312 k-points): 31 s on 16 vCPUs (Intel Xeon).", "Together these used 35 vCPU-minutes."]}}